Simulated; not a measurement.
{"formula": "Ac2ScCrO6", "space_group": "P2_1/c", "property": "refractive index and optical absorption", "method": {"name": "r²SCAN+U by independent particles, moved to HSE06's gap, without excitons, local fields, phonons or spin–orbit coupling", "program": "dft", "known_error": "We have no test on magnets, and in our tests on 54 other crystals with direct gaps over 1.2 eV, it missed the refractive index measured below the gap by 3% on average."}, "notes": ["In a magnet one shift for all transitions is crude, and those within an ion's own shell, which colour many such crystals, are missing.", "The onsets share the error of HSE06's gap. In our tests on 44 magnetic insulators of 3d metals, HSE06 missed the measured gap, mostly an edge of absorption, by 0.7 eV on average, and was usually too wide.", "The remaining notes are on the crystal's structure and ground state.", "In our tests on oxides, the gap in r²SCAN with a U missed measured ones by 0.5 eV on average, and was about as often too wide as too narrow.", "r²SCAN+U can choose the wrong magnetic order, or give one to a crystal that really has none."], "structure": {"cell": {"a": 5.724, "b": 5.676, "c": 9.85, "beta": 125.38}, "sites": [["Sc", "2a", 0, 0, 0], ["Cr", "2d", 0.5, 0, 0.5], ["Ac", "4e", 0.2546, 0.0102, 0.7507], ["O", "4e", 0.194, 0.0048, 0.2555], ["O", "4e", 0.2758, 0.7319, 0.033], ["O", "4e", 0.3017, 0.2415, 0.0328]], "relaxed_in": "r²SCAN+U (U = 1 eV on Cr)", "starting_structure": "a calculated one from the Alexandria database"}, "values": {"refractive_index_at_long_wavelengths": 2.09, "electronic_permittivity": 4.36, "refractive_index_at_589_nm": 2.13, "refractive_index_at_589_nm_by_polarisation": {"nearly perpendicular to the ab plane": 2.12, "nearly perpendicular to the ac plane": 2.12, "at 4° from a": 2.14}, "birefringence_at_long_wavelengths": 0.019, "birefringence_at_589_nm": 0.02, "abbe_number": 42, "onset_of_direct_absorption_at_1_per_μm_eV": 5.21, "onset_above_band_gap_eV": 0.41, "onset_of_direct_absorption_at_10_per_μm_eV": 5.66, "direct_absorption_at_589_nm_per_μm": 0, "efficiency_of_an_ideal_solar_cell_0.5_μm_thick_by_direct_absorption_percent": 0.0}, "ground_state": {"method": "r²SCAN+U", "program": "dft", "energy_above_hull_meV_per_atom": 0, "magnetic_order": "antiferromagnetic"}, "notes_on_the_results": {"notes": ["Every transition is moved up by 1.39 eV, which makes the least direct gap 4.80 eV, as in HSE06. That is also its band gap.", "The transition across r²SCAN+U's least direct gap is forbidden or nearly so: its Kane energy 2|p|²/m is under 0.01 eV. The first transition at that point whose mean Kane energy is 1 eV or more lies 1.23 eV higher.", "Direct absorption that is under 1 per μm, but can still matter in a thick piece, begins at the least direct gap of 4.80 eV.", "Some polarisation reaches 1 per μm at 5.18 eV, and at 5.31 eV all of them do, a spread of 0.14 eV. The first polarisation lies at 51° from c and the last at 43° from b, 86° apart.", "Up to 12 eV, the mean ε₂, smoothed by 0.1 eV, has peaks of 1.0 at 5.8 eV, 6.9 at 8.1 eV and 6.7 at 9.9 eV."]}, "run_times": {"this_property": ["HSE06 single point with band energies (40 atoms, 8 k-points, bands at 1 k-point, spin-polarised): 85 s on 32 vCPUs (Intel Xeon).", "r²SCAN+U single point with independent-particle optics (40 atoms, 96 k-points, 250 empty bands, k·p interpolation between the k-points, spin-polarised): 2.5 h on 32 vCPUs (Intel Xeon).", "r²SCAN+U single point with independent-particle optics (40 atoms, 96 k-points, 1 k-point for the optics, 197 empty bands, spin-polarised): 6.0 min on 16 vCPUs (Intel Xeon).", "Together these used 83 vCPU-hours."]}}